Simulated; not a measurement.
{"formula": "MgZrAg2", "space_group": "P4/mmm", "property": "relaxed structure and formation energy", "method": {"name": "r²SCAN", "program": "dft", "known_error": "On alloys and other crystals with few anions or none in our tests, it missed measured formation enthalpies by 0.05 eV per atom and volumes by 1.5% on average. Its competing phases and elements may have used any of our builds. Put on one zero, their energies agreed within 0.13 meV per atom in nine of ten, but about one magnetic run in fifty ended in another state."}, "notes": ["A learned potential took the relaxation's first steps, and DFT finished it. No distortion of lower symmetry was looked for, except any that an order of spins or orbitals brings, so the crystal may be unstable against one.", "The hull is built from a list of measured and predicted phases of these elements, in the same method. Most of those were relaxed by a learned potential and then loosely by DFT, which in a few left the potential's cell as it was.", "In our tests the cohesive energies of 22 transition metals missed by 0.4 eV per atom on average, and a compound carries its elements' errors in proportion.", "The states at the Fermi level are averaged over about 0.1 eV.", "The formation energy is relative to hcp Mg, ω-Zr (lower in r²SCAN than its usual form) and fcc Ag.", "r²SCAN can give a metal moments that are too large, or that the real one lacks, and can choose the wrong order."], "caution": "Some of these results are doubtful; see the notes after them.", "structure": {"cell": {"a": 3.19, "c": 7.482}, "sites": [["Mg", "1a", 0, 0, 0], ["Zr", "1b", 0, 0, 0.5], ["Ag", "2h", 0.5, 0.5, 0.2333]], "relaxed_in": "r²SCAN", "before_relaxation": {"source": "a calculated one from the Alexandria database", "space_group": "Pmmm", "cell": {"a": 3.044, "b": 3.375, "c": 7.527}, "sites": [["Mg", "1a", 0, 0, 0], ["Zr", "1c", 0, 0, 0.5], ["Ag", "2t", 0.5, 0.5, 0.2334]]}}, "values": {"formation_energy_eV_per_atom": -0.106, "energy_above_hull_meV_per_atom": 61, "cohesive_energy_eV_per_atom": 3.39, "band_gap_eV": 0.0, "states_at_fermi_level_per_eV_per_atom": 0.56, "unenhanced_sommerfeld_coefficient_mJ_per_K2_per_mol_of_atoms": 1.32, "density_g_per_cm3": 7.22, "volume_Å3_per_atom": 19.04, "magnetic_order": "ferromagnetic", "kind_of_order_is_decided_in_this_method": false, "net_moment_μB_per_formula_unit": 0.86, "dimensions_of_bonding": 3, "is_polar": false, "nearest_neighbours_Å": {"Mg–Ag": 2.85, "Zr–Ag": 3.01}, "neighbours": {"Mg": "8 Ag at 2.85 Å and 4 Mg at 3.19 Å [distorted cuboctahedron]", "Zr": "8 Ag at 3.01 Å and 4 Zr at 3.19 Å [cuboctahedron]", "Ag": "4 Mg at 2.85 Å, 4 Zr at 3.01 Å and 4 Ag at 3.19 Å"}, "shortest_distances_of_other_pairs_Å": {"Mg–Zr": 3.74}, "lowest_mixture_of_other_formulas": [{"formula": "MgAg", "space_group": "Pm-3m", "share_of_atoms": 0.5, "formation_energy_eV_per_atom": -0.211, "structure_is_from": "the Materials Project"}, {"formula": "ZrAg", "space_group": "P4/nmm", "share_of_atoms": 0.5, "formation_energy_eV_per_atom": -0.123, "structure_is_from": "the Materials Project"}], "energy_above_that_mixture_meV_per_atom": 61}, "notes_on_the_results": {"notes": ["Another state ties with parallel spins, which are shown by convention.", "The crystal's relaxation began in space group Pmmm with 4 atoms in the primitive cell, and ended within 0.03 Å of the higher symmetry of space group P4/mmm.", "Without a learned potential's first steps, DFT ends in a similar structure, which isn't clearly lower.", "Another structure of this formula, one built by analogy with a form of MgZrAu₂, in space group Fm-3m, lies 24 meV per atom below the crystal. That structure has a formation energy of −0.130 eV per atom and 19.0 Å³ per atom, and is listed with 4 atoms in its primitive cell. On its own mesh of k-points, that structure's gap is zero in r²SCAN.", "The magnetic order is undecided, since the lowest states are too close to rank with confidence."]}, "run_times": {"relaxation_and_ground_state": ["The learned potential PET-MAD, first guess at the structure, which DFT may not use (4 atoms): 15 s on 4 vCPUs (Intel Xeon).", "r²SCAN single point, 24 runs: from 5 s (4 atoms, 448 k-points, light settings) to 36 s (8 atoms, 216 k-points, spin-polarised, light settings) on 4 vCPUs (Intel Xeon), summing to 5.6 min.", "r²SCAN single point, 3 runs (16 atoms, spin-polarised): from 16 s (128 k-points, light settings) to 93 s (720 k-points) on 16 vCPUs (Intel Xeon), summing to 2.4 min.", "r²SCAN relaxation, 9 runs: from 18 s (4 atoms, 480 k-points, spin-polarised, 10 steps) to 3.2 min (16 atoms, 720 k-points, spin-polarised, 5 steps) on 16 vCPUs, summing to 9.1 min.", "r²SCAN relaxation, 3 runs (4 atoms): from 12 s (192 k-points, 4 steps) to 16 s (504 k-points, 8 steps) on 4 vCPUs (Intel Xeon), summing to 44 s.", "r²SCAN single point, 3 runs (8 atoms, spin-polarised, light settings): from 29 s (243 k-points) to 99 s (216 k-points) on 4 vCPUs (Intel Xeon), summing to 2.6 min.", "r²SCAN single point with band energies, 2 runs (4 atoms, 2,880 k-points, bands at 478 k-points, spin-polarised): 30 s each on 16 vCPUs (Intel Xeon).", "r²SCAN single point with band energies, 2 runs (4 atoms, 2,880 k-points, bands at 478 k-points, spin-polarised): 62 s to 2.1 min each on 16 vCPUs (Intel Xeon).", "Together these used 4.8 vCPU-hours."]}}